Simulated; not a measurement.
{"formula": "BeZnSi2As4", "space_group": "I-4", "property": "spin–orbit splittings at the band edges", "method": {"name": "r²SCAN with spin–orbit coupling", "program": "dft", "known_error": "In our tests on 11 semiconductors with no atom heavier than tellurium, r²SCAN's split-off energies were typically 5% under the measured ones (in Carrier and Wei, arXiv:cond-mat/0403409), while its gaps are usually too narrow, and its spin splittings have had only one test against measurement (Sakano et al., arXiv:1205.3005)."}, "notes": ["The bands, and so the gap, were made self-consistent with spin–orbit coupling, with no atom moved.", "Coordinates of k are in the reciprocal axes of the conventional cell.", "The remaining notes are on the crystal's structure and ground state.", "The gap in r²SCAN is typically 20 to 30% too narrow, by our tests."], "structure": {"cell": {"a": 5.464, "c": 10.812}, "sites": [["Be", "2a", 0, 0, 0], ["Zn", "2c", 0, 0.5, 0.25], ["Si", "2b", 0, 0, 0.5], ["Si", "2d", 0, 0.5, 0.75], ["As", "8g", 0.2373, 0.248, 0.8802]], "relaxed_in": "r²SCAN", "starting_structure": "a calculated one from the Open Quantum Materials Database"}, "values": {"r²SCAN_gap_without_the_coupling_eV": 1.42, "r²SCAN_gap_with_the_coupling_eV": 1.32, "valence_top_at": "Γ", "conduction_bottom_at": "near k = (0.12, 0, 1)", "valence_split_off_energy_eV": 0.29, "valence_spin_splitting_meV": 0, "valence_spin_splitting_coefficient_α_eV_Å": "under 0.05", "conduction_spin_splitting_meV": 12}, "ground_state": {"method": "r²SCAN", "program": "dft", "energy_above_hull_meV_per_atom": 10, "magnetic_order": "none"}, "notes_on_the_results": {"notes": ["Without the coupling, the valence edge at Γ has three levels within 20 meV. With it, the second pair of levels there lies 14 meV lower than the first, and the third 294 meV lower. That fits one threefold level which the crystal field has split, with a split-off energy of 286 meV, though the levels' orbitals weren't examined.", "Without the coupling, the conduction edge isn't a threefold level that lies clear of the other bands, so it gets no split-off energy.", "Spins at the valence edge: the band's two branches lie within 1 meV of each other. Near Γ they have no splitting that is linear in k, or one with a coefficient under 0.05 eV Å.", "Spins at the conduction edge: the band's two branches lie 12 meV apart. The edge lies 0.141 Å⁻¹ from the zone-boundary point k = (0, 0, 1), where time reversal makes them meet, and 101 meV lower than the band there. That is more than the splitting, so the edge has been moved by something else, and no Rashba coefficient describes it."]}, "run_times": {"this_property": ["r²SCAN+SOC single point with band energies (8 atoms, 75 k-points, with a search for the band edges): 67 s on 16 vCPUs (Intel Xeon)."]}}